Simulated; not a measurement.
{"formula": "KRhF4", "space_group": "C2/c", "property": "effective masses", "method": {"name": "r²SCAN without spin–orbit coupling or phonons, as the bare bands' conductivity masses, averaged over each edge's carriers at 300 K", "program": "The DFT code and BoltzTraP2 26.3.1"}, "notes": ["A carrier's mass is the harmonic mean over directions.", "The distance to the next band is the least at one k-point, among the states within 0.1 eV of the edge.", "Values are capped at 50 mₑ. A heavier mass is only rough, and the interpolation's noise can make it far too light.", "Coordinates of k are in the reciprocal axes of the conventional cell.", "The remaining notes are on the crystal's structure and ground state.", "In our tests on compounds of Rh, Ir, Pd, Pt or Au with oxygen or a halogen, the gap in r²SCAN was typically 30 to 50% narrower than HSE06's, which may itself be too wide."], "caution": "Some of these results are doubtful; see the notes after them.", "structure": {"cell": {"a": 13.917, "b": 5.138, "c": 5.147, "beta": 112.49}, "sites": [["K", "4e", 0, 0.2373, 0.25], ["Rh", "4c", 0.25, 0.25, 0], ["F", "8f", 0.1013, 0.3254, 0.8891], ["F", "8f", 0.2082, 0.0844, 0.6239]], "relaxed_in": "r²SCAN", "starting_structure": "a calculated one from the Open Quantum Materials Database"}, "values": {"electron_mass_mₑ": 4.4, "electron_masses_by_direction_mₑ": {"along b": 2.9, "along c": 3.0, "normal to the bc plane": "over 50"}, "electron_density_of_states_mass_mₑ": 6.5, "effective_density_of_conduction_states_at_300_K_per_cm3": 4.2e+20, "conduction_bottom_at": "zone-boundary point k = (1, 0, 0)", "distance_to_the_next_conduction_band_eV": 0.8, "hole_mass_mₑ": 7.4, "hole_masses_by_direction_mₑ": {"along b": 5.4, "along c": 5.5, "normal to the bc plane": 25}, "hole_density_of_states_mass_mₑ": 18, "effective_density_of_valence_states_at_300_K_per_cm3": 1.9e+21, "valence_top_at": "zone-boundary point k = (1, 0, 0)", "distance_to_the_next_valence_band_eV": 0.0}, "ground_state": {"method": "r²SCAN", "program": "dft", "energy_above_hull_meV_per_atom": 10, "magnetic_order": "none"}, "notes_on_the_results": {"notes": ["Electrons, whose edge lies at the zone-boundary point k = (1, 0, 0): 2.89 mₑ along b, 2.98 along c and 160 normal to the bc plane, with a harmonic mean of 4.36. Their density-of-states mass, with all bands and valleys, is 6.50 mₑ. At the edge's own wavevector, the next band lies 1.08 eV higher. Among the states within 0.1 eV of the edge, that vertical distance falls to about 0.80 eV.", "The gap of these bands, 1.43 eV, is well under HSE06's with spin–orbit coupling, 3.16, but HSE06 can overstate the gaps of such compounds, so either may be the nearer."], "on_the_method": {"known_error": "We have no test on bands as narrow as its electrons' and holes', whose masses depend strongly on the functional, and whose real carriers often hop as small polarons."}}, "run_times": {"this_property": ["r²SCAN single point with band energies (12 atoms, 60 k-points, bands at 95 k-points): 16 s on 4 vCPUs (AMD EPYC).", "r²SCAN single point with band energies, 4 runs (12 atoms, 60 k-points): from 7 s (bands at 109 k-points) to 18 s (bands at 320 k-points) on 16 vCPUs, summing to 46 s.", "BoltzTraP2, band interpolation and Boltzmann transport (12 atoms, 6 bands, 463 irreducible k-points): 8 s on 4 vCPUs (AMD EPYC).", "Together these used 14 vCPU-minutes."]}}